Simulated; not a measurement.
{"material": "Al on BeTe(001)", "family": "semiconductors under one contact", "design": {"semiconductor": "BeTe", "face": "(001)", "contact": "Al"}, "name": "Al on BeTe(001)", "semiconductor": "BeTe", "semiconductor_face": "(001)", "contact": "Al", "contact_structure": "fcc", "contact_space_group": "Fm-3m", "spin": "none, so any magnetic order is left out", "terminating_element": null, "segregated_element": null, "method": "Periodic cells of alternating semiconductor and contact, each with two interfaces and its own orientation of the contact, which takes the strain. The learned potential PET-MAD chose each cell's endings and arrangement. Our DFT code then relaxed all but the semiconductor's middle in r²SCAN (PAW, 480 eV). A barrier joins r²SCAN's Fermi level to the bulk's HSE06 band edges through the electrostatic potential in that middle, with spin–orbit coupling in the valence edge. It and the interface energy are means of the cell's two interfaces. The interface energy is against the bulk semiconductor and the strained contact, whose strain energy is the learned potential's, at the chemical potentials given, and against the pure element for any added atoms. A relaxation has settled once its forces are under 0.12 eV/Å and the next step promises under 0.03 eV, or once they are under 0.35 eV/Å and two steps have gained under 0.03 eV.", "check_against_measurements": {"summary": "The calculated electron barriers were compared with 84 published values, for cleanly laid metals and a few silicides on 16 semiconductors, and their difference between two semiconductors under one contact was 0.42 eV off (root mean square), or 0.38 eV without two partly finished cases. Diamond, SiC, GaN and ZnO were then set aside, as their barriers had been 0.6 to 1.2 eV off in separate checks of changing the contact, and on the other eleven it was 0.30 eV off, against 0.58 eV for predicting none, with barriers that were 0.16 eV too low on average, and nearly 0.4 eV on ZnS, ZnTe and CdTe. The difference between two contacts on one III–V crystal was worse than predicting none, and so was that between two nitrides or other such compounds on Si or Ge. On Ge, counting a later comparison, six of the seven contacts that were calculated under 0.35 eV measure 0.49 to 0.60. The ordered alloys, InAs, GaSb, AlSb, AlP, BP, BAs, BeTe, CdSe, the polar faces of CdS, compound contacts on any of these but Si and Ge, hole barriers, interface energies and the effect of changing the face are unchecked.", "properties": {"electron barrier": {"bar": "missed, with an error in a change of 0.42 eV, against a bar of 0.40 and 1.50 for predicting no change, once two partly finished cases are counted", "least_change_taken_as_resolved": "0.45 eV"}}, "failed": {"a barrier's change between two contacts on one III–V crystal": "an error in a change of 0.22 eV, against a bar of 0.40 and 0.17 for predicting no change", "a barrier's change between two nitrides or other such compounds on Si or Ge": "an error in a change of 0.36 eV, against a bar of 0.40 and 0.26 for predicting no change"}}, "notes": ["every interface is clean and at 0 K; the search lets the outer 3 to 4 Å of each crystal mix, which for a reactive metal can take up most or all of the contact, as that may be only 11 Å thick", "the search is short and can miss the lowest arrangement, and the barriers have no image lowering or band bending", "the k-mesh is shifted to leave out the zone's centre, so states at a band's very edge aren't sampled; a negative barrier means that the Fermi level lies in the band, and its size is rough", "VASP supplied the band edges' small steps from the k-mesh to the true extrema, and the spin–orbit shift"], "caution": "Some of these results are doubtful; see the notes after them.", "electron_barrier_eV": 1.41, "hole_barrier_eV": 1.0, "hse06_band_gap_eV": 2.41, "interface_energy_J_per_m2": 0.7, "values_are": "means over the cells", "cells_without_a_result": 0, "barrier_standard_error_eV": 0.13, "barrier_standard_error_is": "from these cells' scatter", "chemical_potentials_against_the_elements_eV": {"Be": -0.47, "Te": -0.47, "Al": 0.0}, "cells": [{"contact_face": "(100)", "contact_strains_percent": [0.2, 0.2], "area_angstrom2": 64.1, "formula": "Al48Be32Te36", "electron_barrier_eV": 1.06, "hole_barrier_eV": 1.35, "interface_energy_J_per_m2": 0.53, "k_mesh": [4, 4, 1], "largest_force_eV_per_angstrom": 0.042, "relaxation_settled": true, "thickest_mixed_layer_angstrom": 0.0, "contact_atoms": 48, "contact_atoms_over_3.6_angstrom_from_the_semiconductors": 40, "structure_from_the_learned_potential": {"lattice_angstrom": [[8.005, 0.0, 0.0], [0.0, 8.005, 0.0], [-4.017, -4.0, 38.129]], "species": ["Al", "Al", "Al", "Al", "Al", "Al", "Al", "Al", "Al", "Al", "Al", "Al", "Te", "Te", "Te", "Te", "Be", "Be", "Be", "Be", "Te", "Te", "Te", "Te", "Be", "Be", "Be", "Be", "Te", "Te", "Te", "Te", "Be", "Be", "Be", "Be", "Te", "Te", "Te", "Te", "Be", "Be", "Be", "Be", "Te", "Te", "Te", "Te", "Be", "Be", "Be", "Be", "Te", "Te", "Te", "Te", "Be", "Be", "Be", "Be", "Te", "Te", "Te", "Te", "Be", "Be", "Be", "Be", "Te", "Te", "Te", "Te", "Be", "Be", "Be", "Be", "Te", "Te", "Te", "Te", "Al", "Al", "Al", "Al", "Al", "Al", "Al", "Al", "Al", "Al", "Al", "Al", "Al", "Al", "Al", "Al", "Al", "Al", "Al", "Al", "Al", "Al", "Al", "Al", "Al", "Al", "Al", "Al", "Al", "Al", "Al", "Al", "Al", "Al", "Al", "Al"], "cartesian_positions_angstrom": [[8.015, 6.014, -15.147], [4.013, 6.014, -15.147], [4.013, 2.011, -15.147], [8.015, 2.011, -15.147], [2.01, 0.013, -14.99], [2.01, 4.016, -14.99], [6.012, 4.016, -14.99], [6.012, 0.013, -14.99], [4.009, 4.009, -13.217], [4.009, 0.006, -13.217], [8.012, 4.009, -13.218], [8.012, 0.006, -13.217], [4.006, 6.006, -11.321], [4.006, 2.005, -11.321], [8.008, 2.005, -11.322], [8.008, 6.006, -11.322], [6.006, 2.002, -9.904], [6.006, 6.005, -9.904], [2.003, 6.005, -9.905], [2.003, 2.002, -9.905], [6.007, 4.003, -8.502], [6.007, 0.0, -8.501], [2.005, 4.003, -8.502], [2.005, 8.005, -8.501], [8.007, 4.003, -7.068], [4.004, 4.003, -7.068], [4.005, 0.001, -7.066], [8.007, 0.001, -7.067], [4.004, 6.003, -5.67], [4.004, 2.001, -5.67], [0.001, 6.003, -5.671], [0.001, 2.001, -5.67], [6.004, 2.001, -4.245], [6.004, 6.004, -4.245], [2.001, 2.001, -4.245], [2.001, 6.004, -4.245], [6.004, 4.002, -2.83], [6.004, 8.005, -2.83], [2.001, 4.002, -2.83], [2.001, 8.005, -2.83], [0.0, 0.0, -1.415], [0.0, 4.002, -1.415], [4.002, 0.0, -1.415], [4.002, 4.002, -1.415], [0.0, 2.001, 0.0], [0.0, 6.004, 0.0], [4.002, 2.001, 0.0], [4.002, 6.004, 0.0], [2.001, 6.004, 1.415], [2.001, 2.001, 1.415], [6.004, 6.004, 1.415], [6.004, 2.001, 1.415], [2.001, 8.005, 2.83], [2.001, 4.002, 2.83], [6.004, 8.005, 2.83], [6.004, 4.002, 2.83], [4.002, 4.002, 4.245], [4.002, 0.0, 4.245], [8.005, 4.002, 4.245], [8.005, 0.0, 4.245], [4.001, 6.002, 5.669], [4.001, 2.0, 5.668], [-0.001, 6.002, 5.669], [-0.001, 2.0, 5.668], [6.002, 6.004, 7.068], [1.999, 6.004, 7.069], [6.002, 2.002, 7.067], [1.999, 2.002, 7.068], [1.998, 4.0, 8.5], [6.002, 4.0, 8.5], [6.002, 8.004, 8.499], [1.999, -0.001, 8.5], [-0.003, 4.003, 9.906], [8.001, -0.001, 9.906], [3.999, 4.003, 9.905], [4.0, -0.001, 9.905], [-0.002, 6.003, 11.32], [4.0, 6.003, 11.32], [4.0, 2.001, 11.318], [-0.002, 2.001, 11.318], [6.002, 6.005, 13.213], [2.0, 6.005, 13.213], [6.002, 2.002, 13.212], [2.0, 2.002, 13.212], [6.001, 0.003, 14.986], [1.999, 4.005, 14.986], [1.999, 0.003, 14.986], [6.001, 4.005, 14.986], [4.0, 2.007, 15.141], [-0.002, 2.007, 15.141], [4.0, 6.009, 15.141], [-0.002, 6.009, 15.141], [6.0, 6.015, 17.094], [3.999, 4.014, 17.037], [6.0, 2.013, 17.094], [3.999, 0.011, 17.037], [1.998, 6.015, 17.094], [-0.003, 4.014, 17.037], [1.998, 2.013, 17.094], [-0.003, 0.011, 17.037], [3.998, 6.014, 19.064], [1.997, 4.013, 19.065], [3.998, 2.012, 19.064], [1.997, 0.011, 19.065], [-0.004, 6.014, 19.064], [6.0, 4.013, 19.065], [-0.004, 2.012, 19.064], [6.0, 0.011, 19.065], [1.998, 6.018, 21.09], [-0.003, 4.015, 21.032], [1.998, 2.015, 21.09], [-0.003, 0.012, 21.032], [6.0, 6.018, 21.09], [3.999, 4.015, 21.033], [6.0, 2.015, 21.09], [3.999, 0.012, 21.033]]}, "structure_relaxed_in_r2scan": {"lattice_angstrom": [[8.005, 0.0, 0.0], [0.0, 8.005, 0.0], [-4.006, -3.999, 38.208]], "species": ["Al", "Al", "Al", "Al", "Al", "Al", "Al", "Al", "Al", "Al", "Al", "Al", "Te", "Te", "Te", "Te", "Be", "Be", "Be", "Be", "Te", "Te", "Te", "Te", "Be", "Be", "Be", "Be", "Te", "Te", "Te", "Te", "Be", "Be", "Be", "Be", "Te", "Te", "Te", "Te", "Be", "Be", "Be", "Be", "Te", "Te", "Te", "Te", "Be", "Be", "Be", "Be", "Te", "Te", "Te", "Te", "Be", "Be", "Be", "Be", "Te", "Te", "Te", "Te", "Be", "Be", "Be", "Be", "Te", "Te", "Te", "Te", "Be", "Be", "Be", "Be", "Te", "Te", "Te", "Te", "Al", "Al", "Al", "Al", "Al", "Al", "Al", "Al", "Al", "Al", "Al", "Al", "Al", "Al", "Al", "Al", "Al", "Al", "Al", "Al", "Al", "Al", "Al", "Al", "Al", "Al", "Al", "Al", "Al", "Al", "Al", "Al", "Al", "Al", "Al", "Al"], "cartesian_positions_angstrom": [[8.0, 6.008, -15.167], [3.998, 6.008, -15.167], [3.998, 2.006, -15.167], [8.0, 2.006, -15.167], [1.997, 0.005, -15.005], [1.997, 4.007, -15.005], [6.0, 4.007, -15.005], [6.0, 0.005, -15.005], [3.998, 4.006, -13.23], [3.998, 0.004, -13.23], [8.0, 4.006, -13.229], [8.0, 0.004, -13.229], [3.996, 6.005, -11.32], [3.996, 2.003, -11.32], [7.999, 2.003, -11.318], [7.999, 6.005, -11.318], [5.997, 2.003, -9.9], [5.997, 6.005, -9.9], [1.996, 6.005, -9.9], [1.996, 2.003, -9.9], [6.002, 4.004, -8.486], [6.002, 0.002, -8.485], [1.998, 4.004, -8.485], [1.998, 8.007, -8.485], [8.002, 4.004, -7.072], [4.0, 4.004, -7.074], [4.0, 0.002, -7.073], [8.002, 0.002, -7.071], [4.003, 6.005, -5.659], [4.003, 2.003, -5.659], [0.0, 6.005, -5.658], [0.0, 2.003, -5.658], [6.004, 2.001, -4.245], [6.004, 6.004, -4.245], [2.001, 2.001, -4.245], [2.001, 6.004, -4.245], [6.004, 4.002, -2.83], [6.004, 8.005, -2.83], [2.001, 4.002, -2.83], [2.001, 8.005, -2.83], [0.0, 0.0, -1.415], [0.0, 4.002, -1.415], [4.002, 0.0, -1.415], [4.002, 4.002, -1.415], [0.0, 2.001, 0.0], [0.0, 6.004, 0.0], [4.002, 2.001, 0.0], [4.002, 6.004, 0.0], [2.001, 6.004, 1.415], [2.001, 2.001, 1.415], [6.004, 6.004, 1.415], [6.004, 2.001, 1.415], [2.001, 8.005, 2.83], [2.001, 4.002, 2.83], [6.004, 8.005, 2.83], [6.004, 4.002, 2.83], [4.002, 4.002, 4.245], [4.002, 0.0, 4.245], [8.005, 4.002, 4.245], [8.005, 0.0, 4.245], [4.0, 6.004, 5.655], [4.0, 2.001, 5.657], [-0.002, 6.004, 5.655], [-0.002, 2.001, 5.656], [6.001, 6.004, 7.065], [1.998, 6.004, 7.066], [6.001, 2.001, 7.068], [1.998, 2.001, 7.068], [1.996, 4.004, 8.477], [5.997, 4.004, 8.476], [5.997, 8.004, 8.477], [1.996, -0.001, 8.477], [-0.006, 4.002, 9.888], [7.999, 0.002, 9.889], [3.997, 4.002, 9.89], [3.997, 0.002, 9.89], [-0.007, 6.005, 11.303], [3.995, 6.004, 11.304], [3.995, 2.003, 11.307], [-0.007, 2.003, 11.306], [5.996, 6.008, 13.213], [1.994, 6.008, 13.213], [5.996, 2.006, 13.214], [1.994, 2.006, 13.214], [5.996, 0.006, 14.986], [1.993, 4.008, 14.986], [1.994, 0.006, 14.986], [5.996, 4.008, 14.986], [3.994, 2.007, 15.147], [-0.008, 2.007, 15.147], [3.994, 6.009, 15.147], [-0.008, 6.009, 15.147], [5.995, 6.009, 17.061], [3.994, 4.008, 17.019], [5.995, 2.006, 17.061], [3.994, 0.006, 17.019], [1.993, 6.009, 17.061], [-0.008, 4.008, 17.019], [1.993, 2.006, 17.061], [-0.008, 0.006, 17.019], [3.994, 6.012, 19.088], [1.992, 4.01, 19.089], [3.994, 2.009, 19.088], [1.992, 0.008, 19.089], [-0.008, 6.012, 19.088], [5.995, 4.01, 19.089], [-0.008, 2.009, 19.088], [5.995, 0.008, 19.089], [1.992, 6.011, 21.163], [-0.009, 4.01, 21.121], [1.992, 2.009, 21.163], [-0.009, 0.008, 21.121], [5.994, 6.011, 21.163], [3.993, 4.01, 21.121], [5.994, 2.009, 21.163], [3.993, 0.008, 21.121]]}}, {"contact_face": "(100)", "contact_strains_percent": [0.2, 0.2], "area_angstrom2": 80.1, "formula": "Al59Be40Te45", "electron_barrier_eV": 1.37, "hole_barrier_eV": 1.03, "interface_energy_J_per_m2": 0.74, "rough_electron_barriers_at_the_semiconductors_upper_and_lower_faces_from_the_field_in_its_middle_eV": [1.53, 1.22], "k_mesh": [4, 4, 1], "largest_force_eV_per_angstrom": 0.047, "relaxation_settled": true, "thickest_mixed_layer_angstrom": 0.0, "contact_atoms": 59, "contact_atoms_over_3.6_angstrom_from_the_semiconductors": 50, "structure_from_the_learned_potential": {"lattice_angstrom": [[4.002, 8.005, 0.0], [-8.005, 4.002, 0.0], [-0.355, 0.878, 38.172]], "species": ["Al", "Al", "Al", "Al", "Al", "Al", "Al", "Al", "Al", "Al", "Al", "Al", "Al", "Al", "Al", "Te", "Te", "Te", "Te", "Te", "Be", "Be", "Be", "Be", "Be", "Te", "Te", "Te", "Te", "Te", "Be", "Be", "Be", "Be", "Be", "Te", "Te", "Te", "Te", "Te", "Be", "Be", "Be", "Be", "Be", "Te", "Te", "Te", "Te", "Te", "Be", "Be", "Be", "Be", "Be", "Te", "Te", "Te", "Te", "Te", "Be", "Be", "Be", "Be", "Be", "Te", "Te", "Te", "Te", "Te", "Be", "Be", "Be", "Be", "Be", "Te", "Te", "Te", "Te", "Te", "Be", "Be", "Be", "Be", "Be", "Te", "Te", "Te", "Te", "Te", "Be", "Be", "Be", "Be", "Be", "Te", "Te", "Te", "Te", "Te", "Al", "Al", "Al", "Al", "Al", "Al", "Al", "Al", "Al", "Al", "Al", "Al", "Al", "Al", "Al", "Al", "Al", "Al", "Al", "Al", "Al", "Al", "Al", "Al", "Al", "Al", "Al", "Al", "Al", "Al", "Al", "Al", "Al", "Al", "Al", "Al", "Al", "Al", "Al", "Al", "Al", "Al", "Al", "Al"], "cartesian_positions_angstrom": [[-1.99, 7.998, -15.219], [0.451, 4.832, -15.216], [3.585, 7.183, -15.23], [0.843, 7.65, -15.152], [-4.811, 8.382, -15.158], [0.006, 1.998, -15.135], [-1.564, 10.708, -15.136], [-5.242, 5.617, -15.098], [-2.44, 5.281, -15.074], [-2.753, 2.416, -15.057], [-0.93, 3.829, -13.234], [-7.023, 4.178, -13.24], [-4.081, 4.006, -13.17], [-0.582, 7.986, -12.949], [-3.403, 8.021, -12.95], [-0.07, 5.887, -11.373], [-3.922, 10.122, -11.379], [0.006, 2.001, -11.379], [-0.011, 10.015, -11.273], [-3.983, 6.0, -11.271], [2.008, 6.002, -10.003], [-1.968, 1.936, -9.909], [-6.029, 6.074, -9.906], [-1.976, 5.981, -9.856], [-2.021, 10.03, -9.858], [2.009, 4.046, -8.516], [2.0, 7.962, -8.52], [-1.994, 3.959, -8.494], [-6.002, 4.046, -8.495], [-1.998, 8.005, -8.479], [4.0, 8.004, -7.073], [0.007, 4.006, -7.071], [-4.0, 8.012, -7.066], [0.002, 7.999, -7.068], [-3.999, 4.003, -7.064], [0.001, 10.002, -5.67], [-4.001, 6.007, -5.67], [-4.0, 10.009, -5.667], [0.001, 2.001, -5.672], [0.0, 6.001, -5.666], [2.001, 6.004, -4.245], [-2.001, 2.001, -4.245], [-2.001, 6.004, -4.245], [-2.001, 10.006, -4.245], [-6.004, 6.004, -4.245], [2.001, 8.005, -2.83], [-2.001, 4.002, -2.83], [-2.001, 8.005, -2.83], [-6.004, 4.002, -2.83], [-6.004, 8.005, -2.83], [-4.002, 8.005, -1.415], [0.0, 0.0, -1.415], [0.0, 4.002, -1.415], [0.0, 8.005, -1.415], [-4.002, 4.002, -1.415], [-4.002, 10.006, 0.0], [0.0, 2.001, 0.0], [0.0, 6.004, 0.0], [0.0, 10.006, 0.0], [-4.002, 6.004, 0.0], [-2.001, 6.004, 1.415], [-2.001, 10.006, 1.415], [-6.004, 6.004, 1.415], [2.001, 6.004, 1.415], [-2.001, 2.001, 1.415], [-2.001, 8.005, 2.83], [-6.004, 4.002, 2.83], [-6.004, 8.005, 2.83], [2.001, 8.005, 2.83], [-2.001, 4.002, 2.83], [0.0, 4.002, 4.245], [0.0, 8.005, 4.245], [-4.002, 4.002, 4.245], [-4.002, 8.005, 4.245], [4.002, 8.005, 4.245], [-0.001, 6.001, 5.661], [-0.004, 10.007, 5.667], [-4.006, 6.003, 5.663], [-4.001, 10.003, 5.664], [0.001, 2.001, 5.661], [-2.001, 2.014, 7.066], [2.001, 5.987, 7.068], [-2.004, 6.011, 7.071], [-2.006, 10.0, 7.082], [-6.008, 6.006, 7.073], [1.966, 7.999, 8.455], [-5.98, 4.008, 8.488], [-1.957, 4.016, 8.502], [-2.047, 7.994, 8.517], [-6.005, 7.995, 8.521], [3.978, 7.996, 9.812], [-0.032, 7.926, 9.894], [-3.953, 4.08, 9.906], [0.044, 4.105, 9.971], [-4.049, 7.912, 9.982], [-3.961, 1.992, 11.227], [-0.034, 1.97, 11.269], [-4.104, 10.04, 11.271], [-0.15, 6.054, 11.426], [-3.848, 5.952, 11.451], [-5.985, 5.269, 12.838], [-2.015, 10.406, 12.863], [1.862, 6.731, 13.057], [-2.007, 1.576, 13.127], [-0.008, 5.618, 14.93], [-2.759, 6.01, 14.916], [-3.161, 3.236, 15.003], [-2.347, 8.824, 14.985], [-0.366, 2.876, 14.992], [3.349, 8.072, 15.051], [0.397, 8.389, 15.041], [-5.567, 6.561, 15.087], [-5.169, 9.296, 15.075], [-5.911, 3.749, 15.107], [-1.955, 1.672, 16.993], [1.65, 6.888, 17.004], [1.234, 4.124, 17.02], [-7.151, 5.331, 17.045], [-0.752, 10.057, 17.003], [-1.169, 7.221, 17.01], [-1.569, 4.458, 17.008], [-3.521, 10.456, 17.013], [-3.909, 7.664, 17.014], [-4.329, 4.911, 17.033], [0.441, 8.483, 19.002], [0.048, 5.678, 19.03], [-0.349, 2.884, 19.035], [3.24, 8.078, 19.005], [-2.343, 8.872, 19.057], [-2.739, 6.064, 19.062], [-3.142, 3.278, 19.028], [-5.15, 9.27, 19.004], [-5.534, 6.489, 19.03], [-5.948, 3.694, 19.01], [-1.131, 7.291, 21.048], [-1.58, 4.503, 21.08], [-1.922, 1.692, 21.027], [1.656, 6.881, 20.988], [-3.984, 7.681, 21.039], [-4.352, 4.879, 21.081], [-0.703, 10.084, 21.026], [1.225, 4.072, 21.036], [-7.126, 5.261, 21.043], [-3.56, 10.473, 21.016]]}, "structure_relaxed_in_r2scan": {"lattice_angstrom": [[4.002, 8.005, 0.0], [-8.005, 4.002, 0.0], [-0.358, 0.879, 38.141]], "species": ["Al", "Al", "Al", "Al", "Al", "Al", "Al", "Al", "Al", "Al", "Al", "Al", "Al", "Al", "Al", "Te", "Te", "Te", "Te", "Te", "Be", "Be", "Be", "Be", "Be", "Te", "Te", "Te", "Te", "Te", "Be", "Be", "Be", "Be", "Be", "Te", "Te", "Te", "Te", "Te", "Be", "Be", "Be", "Be", "Be", "Te", "Te", "Te", "Te", "Te", "Be", "Be", "Be", "Be", "Be", "Te", "Te", "Te", "Te", "Te", "Be", "Be", "Be", "Be", "Be", "Te", "Te", "Te", "Te", "Te", "Be", "Be", "Be", "Be", "Be", "Te", "Te", "Te", "Te", "Te", "Be", "Be", "Be", "Be", "Be", "Te", "Te", "Te", "Te", "Te", "Be", "Be", "Be", "Be", "Be", "Te", "Te", "Te", "Te", "Te", "Al", "Al", "Al", "Al", "Al", "Al", "Al", "Al", "Al", "Al", "Al", "Al", "Al", "Al", "Al", "Al", "Al", "Al", "Al", "Al", "Al", "Al", "Al", "Al", "Al", "Al", "Al", "Al", "Al", "Al", "Al", "Al", "Al", "Al", "Al", "Al", "Al", "Al", "Al", "Al", "Al", "Al", "Al", "Al"], "cartesian_positions_angstrom": [[-1.997, 8.004, -15.217], [0.458, 4.826, -15.169], [3.584, 7.198, -15.198], [0.828, 7.616, -15.142], [-4.813, 8.406, -15.137], [0.004, 2.001, -15.129], [-1.554, 10.733, -15.108], [-5.223, 5.634, -15.109], [-2.429, 5.302, -15.067], [-2.77, 2.4, -15.086], [-1.003, 3.803, -13.237], [-6.971, 4.188, -13.229], [-4.028, 4.005, -13.19], [-0.623, 7.965, -12.925], [-3.376, 8.02, -12.93], [-0.062, 5.874, -11.36], [-3.943, 10.12, -11.365], [0.007, 2.002, -11.366], [-0.01, 10.004, -11.284], [-3.987, 6.004, -11.268], [2.003, 5.999, -9.975], [-1.972, 1.931, -9.907], [-6.026, 6.076, -9.898], [-1.976, 5.977, -9.861], [-2.023, 10.03, -9.871], [2.008, 4.039, -8.495], [1.996, 7.968, -8.504], [-1.998, 3.96, -8.487], [-6.006, 4.04, -8.491], [-1.999, 8.006, -8.48], [4.001, 8.004, -7.08], [0.002, 4.001, -7.076], [-3.996, 8.012, -7.071], [-0.002, 7.998, -7.073], [-4.003, 4.002, -7.073], [-0.001, 10.003, -5.662], [-4.001, 6.006, -5.663], [-4.0, 10.011, -5.658], [-0.0, 1.999, -5.663], [-0.002, 6.0, -5.659], [2.001, 6.004, -4.245], [-2.001, 2.001, -4.245], [-2.001, 6.004, -4.245], [-2.001, 10.006, -4.245], [-6.004, 6.004, -4.245], [2.001, 8.005, -2.83], [-2.001, 4.002, -2.83], [-2.001, 8.005, -2.83], [-6.004, 4.002, -2.83], [-6.004, 8.005, -2.83], [-4.002, 8.005, -1.415], [0.0, 0.0, -1.415], [0.0, 4.002, -1.415], [0.0, 8.005, -1.415], [-4.002, 4.002, -1.415], [-4.002, 10.006, 0.0], [0.0, 2.001, 0.0], [0.0, 6.004, 0.0], [0.0, 10.006, 0.0], [-4.002, 6.004, 0.0], [-2.001, 6.004, 1.415], [-2.001, 10.006, 1.415], [-6.004, 6.004, 1.415], [2.001, 6.004, 1.415], [-2.001, 2.001, 1.415], [-2.001, 8.005, 2.83], [-6.004, 4.002, 2.83], [-6.004, 8.005, 2.83], [2.001, 8.005, 2.83], [-2.001, 4.002, 2.83], [0.0, 4.002, 4.245], [0.0, 8.005, 4.245], [-4.002, 4.002, 4.245], [-4.002, 8.005, 4.245], [4.002, 8.005, 4.245], [-0.006, 6.003, 5.652], [-0.006, 10.007, 5.659], [-4.004, 6.003, 5.655], [-4.006, 10.004, 5.654], [0.003, 2.001, 5.652], [-1.998, 2.012, 7.063], [1.995, 5.993, 7.065], [-2.004, 6.01, 7.074], [-2.011, 10.001, 7.079], [-6.004, 6.002, 7.074], [1.969, 8.004, 8.443], [-5.99, 4.001, 8.478], [-1.964, 4.014, 8.485], [-2.045, 8.0, 8.499], [-6.006, 7.998, 8.496], [3.973, 7.992, 9.818], [-0.033, 7.936, 9.878], [-3.958, 4.074, 9.886], [0.042, 4.099, 9.94], [-4.052, 7.922, 9.957], [-3.952, 1.995, 11.231], [-0.035, 1.967, 11.268], [-4.127, 10.041, 11.282], [-0.142, 6.052, 11.375], [-3.862, 5.957, 11.398], [-5.974, 5.274, 12.829], [-2.019, 10.428, 12.837], [1.791, 6.716, 13.1], [-1.99, 1.601, 13.155], [0.029, 5.674, 15.038], [-2.748, 6.06, 15.017], [-3.152, 3.254, 15.024], [-2.367, 8.878, 15.004], [-0.366, 2.856, 15.053], [3.342, 8.067, 15.038], [0.377, 8.413, 15.024], [-5.562, 6.534, 15.086], [-5.151, 9.293, 15.086], [-5.913, 3.74, 15.09], [-1.945, 1.66, 17.009], [1.647, 6.879, 17.016], [1.236, 4.101, 17.017], [-7.146, 5.3, 17.036], [-0.748, 10.072, 17.009], [-1.163, 7.25, 17.034], [-1.568, 4.46, 17.011], [-3.531, 10.461, 17.024], [-3.924, 7.661, 17.034], [-4.33, 4.899, 17.03], [0.448, 8.489, 19.017], [0.043, 5.687, 19.009], [-0.35, 2.88, 19.028], [3.271, 8.09, 19.023], [-2.343, 8.876, 19.05], [-2.755, 6.08, 19.047], [-3.139, 3.296, 19.022], [-5.145, 9.282, 19.017], [-5.536, 6.471, 19.032], [-5.91, 3.678, 19.012], [-1.127, 7.288, 21.04], [-1.579, 4.512, 21.067], [-1.926, 1.693, 21.03], [1.649, 6.873, 20.989], [-3.982, 7.678, 21.012], [-4.353, 4.893, 21.062], [-0.712, 10.088, 21.004], [1.244, 4.081, 21.031], [-7.138, 5.276, 21.033], [-3.564, 10.476, 21.005]]}}, {"contact_face": "(111)", "contact_strains_percent": [0.2, -3.5], "area_angstrom2": 80.1, "formula": "Al64Be40Te45", "electron_barrier_eV": 1.68, "hole_barrier_eV": 0.72, "interface_energy_J_per_m2": 0.8, "k_mesh": [6, 2, 1], "largest_force_eV_per_angstrom": 0.107, "relaxation_settled": true, "thickest_mixed_layer_angstrom": 0.0, "contact_atoms": 64, "contact_atoms_over_3.6_angstrom_from_the_semiconductors": 50, "structure_from_the_learned_potential": {"lattice_angstrom": [[4.002, 4.002, 0.0], [-12.007, 8.005, 0.0], [3.675, -4.527, 38.57]], "species": ["Al", "Al", "Al", "Al", "Al", "Al", "Al", "Al", "Al", "Al", "Al", "Al", "Al", "Al", "Al", "Al", "Al", "Al", "Al", "Al", "Al", "Al", "Al", "Al", "Te", "Te", "Te", "Te", "Te", "Be", "Be", "Be", "Be", "Be", "Te", "Te", "Te", "Te", "Te", "Be", "Be", "Be", "Be", "Be", "Te", "Te", "Te", "Te", "Te", "Be", "Be", "Be", "Be", "Be", "Te", "Te", "Te", "Te", "Te", "Be", "Be", "Be", "Be", "Be", "Te", "Te", "Te", "Te", "Te", "Be", "Be", "Be", "Be", "Be", "Te", "Te", "Te", "Te", "Te", "Be", "Be", "Be", "Be", "Be", "Te", "Te", "Te", "Te", "Te", "Be", "Be", "Be", "Be", "Be", "Te", "Te", "Te", "Te", "Te", "Be", "Be", "Be", "Be", "Be", "Te", "Te", "Te", "Te", "Te", "Al", "Al", "Al", "Al", "Al", "Al", "Al", "Al", "Al", "Al", "Al", "Al", "Al", "Al", "Al", "Al", "Al", "Al", "Al", "Al", "Al", "Al", "Al", "Al", "Al", "Al", "Al", "Al", "Al", "Al", "Al", "Al", "Al", "Al", "Al", "Al", "Al", "Al", "Al", "Al"], "cartesian_positions_angstrom": [[-5.286, 7.165, -16.45], [-1.983, 3.832, -16.463], [-1.32, 1.167, -16.448], [0.652, 3.142, -16.42], [-10.653, 8.49, -16.433], [-7.973, 7.845, -16.408], [-4.649, 4.488, -16.376], [-5.964, 9.864, -16.407], [-8.636, 10.493, -16.365], [-7.328, 5.154, -16.335], [-2.654, 6.503, -16.345], [-0.008, 5.794, -16.323], [2.134, 3.656, -14.194], [-6.241, 8.311, -14.178], [-5.689, 5.635, -14.117], [-2.417, 2.356, -14.151], [-9.09, 8.984, -14.0], [-1.098, 6.989, -13.981], [-2.943, 4.977, -14.017], [0.212, 1.574, -14.026], [-8.361, 6.417, -13.991], [-7.103, 11.0, -13.946], [-0.339, 4.187, -13.144], [-3.7, 7.867, -13.148], [-7.982, 9.96, -11.442], [-3.946, 5.871, -11.331], [-0.019, 2.043, -11.305], [-7.989, 5.97, -11.28], [-0.062, 6.157, -11.298], [2.028, 2.056, -9.973], [-6.024, 9.95, -9.946], [-5.978, 6.002, -9.91], [-2.022, 2.012, -9.911], [-2.007, 6.009, -9.84], [-10.004, 8.009, -8.564], [2.002, 4.012, -8.509], [-5.998, 7.99, -8.492], [-6.008, 4.016, -8.467], [-1.996, 3.996, -8.468], [-11.991, 8.012, -7.101], [-8.022, 8.001, -7.096], [0.014, 3.994, -7.064], [-4.011, 8.015, -7.056], [-4.001, 4.004, -7.05], [0.006, 1.992, -5.665], [-8.011, 6.013, -5.662], [-8.004, 10.008, -5.684], [0.001, 5.997, -5.658], [-4.001, 6.009, -5.655], [-6.004, 10.006, -4.245], [-2.001, 6.004, -4.245], [-6.004, 6.004, -4.245], [2.001, 2.001, -4.245], [-2.001, 2.001, -4.245], [-10.006, 8.005, -2.83], [-2.001, 8.005, -2.83], [-6.004, 8.005, -2.83], [2.001, 4.002, -2.83], [-2.001, 4.002, -2.83], [-4.002, 8.005, -1.415], [0.0, 4.002, -1.415], [-4.002, 4.002, -1.415], [-8.005, 8.005, -1.415], [4.002, 4.002, -1.415], [-8.005, 6.004, 0.0], [0.0, 6.004, 0.0], [-4.002, 6.004, 0.0], [-8.005, 10.006, 0.0], [0.0, 2.001, 0.0], [-2.001, 6.004, 1.415], [2.001, 2.001, 1.415], [-2.001, 2.001, 1.415], [-6.004, 6.004, 1.415], [-6.004, 10.006, 1.415], [-2.001, 8.005, 2.83], [2.001, 4.002, 2.83], [-2.001, 4.002, 2.83], [-6.004, 8.005, 2.83], [-10.006, 8.005, 2.83], [0.0, 4.002, 4.245], [-8.005, 8.005, 4.245], [4.002, 4.002, 4.245], [-4.002, 4.002, 4.245], [-4.002, 8.005, 4.245], [-0.001, 6.002, 5.658], [-8.007, 10.008, 5.664], [0.006, 1.995, 5.664], [-4.011, 6.007, 5.663], [-8.007, 5.999, 5.663], [-2.007, 6.032, 7.057], [-1.999, 1.972, 7.059], [-6.007, 10.006, 7.078], [-6.013, 6.014, 7.082], [-10.003, 9.993, 7.085], [-2.004, 4.003, 8.435], [-6.036, 8.009, 8.502], [-9.984, 7.994, 8.507], [2.009, 3.989, 8.515], [-6.016, 4.011, 8.512], [-0.052, 3.994, 9.859], [-3.958, 4.018, 9.857], [-7.958, 11.922, 9.934], [-4.06, 8.082, 9.92], [-8.008, 8.002, 10.0], [0.009, 6.008, 11.266], [0.01, 1.998, 11.274], [-4.025, 6.008, 11.274], [-7.826, 9.989, 11.42], [-8.202, 6.002, 11.406], [2.101, 2.647, 12.888], [-6.131, 5.344, 12.868], [-2.003, 6.67, 12.946], [2.017, 5.318, 12.97], [-8.293, 9.299, 14.94], [-7.607, 6.669, 15.006], [-2.294, 5.266, 15.134], [-5.618, 8.666, 15.158], [-1.606, 2.657, 15.173], [3.1, 3.948, 15.158], [-4.279, 3.318, 15.187], [-10.272, 7.266, 15.2], [-2.995, 7.987, 15.165], [0.376, 4.599, 15.187], [-4.933, 6.023, 15.155], [1.038, 1.888, 15.209], [-6.748, 9.72, 17.49], [-4.057, 9.076, 17.486], [-8.72, 7.744, 17.464], [-6.081, 7.057, 17.445], [-3.388, 6.394, 17.491], [-0.742, 5.726, 17.469], [1.946, 5.063, 17.475], [-5.4, 4.407, 17.476], [-2.735, 3.717, 17.54], [-0.059, 3.059, 17.532], [-9.397, 10.389, 17.439], [-11.401, 8.377, 17.539], [-7.193, 8.186, 19.842], [-4.53, 7.523, 19.803], [-9.199, 6.196, 19.766], [-6.52, 5.536, 19.843], [-3.856, 4.863, 19.841], [-1.176, 4.207, 19.84], [1.495, 3.527, 19.843], [-1.847, 6.872, 19.804], [-3.185, 2.182, 19.847], [-0.512, 1.509, 19.836], [-9.852, 8.877, 19.816], [-7.863, 10.84, 19.861]]}, "structure_relaxed_in_r2scan": {"lattice_angstrom": [[4.002, 4.002, 0.0], [-12.007, 8.005, 0.0], [3.704, -4.572, 38.562]], "species": ["Al", "Al", "Al", "Al", "Al", "Al", "Al", "Al", "Al", "Al", "Al", "Al", "Al", "Al", "Al", "Al", "Al", "Al", "Al", "Al", "Al", "Al", "Al", "Al", "Te", "Te", "Te", "Te", "Te", "Be", "Be", "Be", "Be", "Be", "Te", "Te", "Te", "Te", "Te", "Be", "Be", "Be", "Be", "Be", "Te", "Te", "Te", "Te", "Te", "Be", "Be", "Be", "Be", "Be", "Te", "Te", "Te", "Te", "Te", "Be", "Be", "Be", "Be", "Be", "Te", "Te", "Te", "Te", "Te", "Be", "Be", "Be", "Be", "Be", "Te", "Te", "Te", "Te", "Te", "Be", "Be", "Be", "Be", "Be", "Te", "Te", "Te", "Te", "Te", "Be", "Be", "Be", "Be", "Be", "Te", "Te", "Te", "Te", "Te", "Be", "Be", "Be", "Be", "Be", "Te", "Te", "Te", "Te", "Te", "Al", "Al", "Al", "Al", "Al", "Al", "Al", "Al", "Al", "Al", "Al", "Al", "Al", "Al", "Al", "Al", "Al", "Al", "Al", "Al", "Al", "Al", "Al", "Al", "Al", "Al", "Al", "Al", "Al", "Al", "Al", "Al", "Al", "Al", "Al", "Al", "Al", "Al", "Al", "Al"], "cartesian_positions_angstrom": [[-5.305, 7.15, -16.454], [-1.994, 3.826, -16.463], [-1.338, 1.162, -16.421], [0.633, 3.155, -16.358], [-10.66, 8.504, -16.397], [-8.0, 7.834, -16.4], [-4.676, 4.482, -16.417], [-5.983, 9.866, -16.391], [-8.657, 10.477, -16.344], [-7.339, 5.135, -16.318], [-2.685, 6.508, -16.325], [-0.016, 5.801, -16.322], [2.208, 3.628, -14.106], [-6.252, 8.292, -14.152], [-5.662, 5.626, -14.161], [-2.379, 2.318, -14.149], [-9.024, 8.948, -13.967], [-1.058, 6.975, -13.986], [-2.954, 4.956, -14.01], [0.262, 1.562, -14.024], [-8.349, 6.342, -14.004], [-7.052, 10.97, -13.979], [-0.317, 4.2, -13.191], [-3.679, 7.776, -13.253], [-8.021, 10.024, -11.398], [-3.928, 5.902, -11.291], [-0.021, 2.074, -11.29], [-7.978, 5.937, -11.297], [-0.075, 6.135, -11.276], [2.015, 2.063, -9.938], [-6.022, 9.965, -9.956], [-5.978, 6.004, -9.912], [-2.023, 2.025, -9.906], [-2.008, 6.014, -9.818], [-10.007, 8.011, -8.552], [1.996, 4.026, -8.491], [-6.002, 8.002, -8.498], [-6.007, 4.025, -8.454], [-2.001, 4.0, -8.453], [-11.992, 8.013, -7.1], [-8.02, 8.004, -7.103], [0.009, 4.0, -7.061], [-4.015, 8.019, -7.064], [-4.004, 4.008, -7.05], [0.007, 1.996, -5.659], [-8.012, 6.016, -5.66], [-8.005, 10.008, -5.679], [-0.001, 6.003, -5.651], [-4.003, 6.014, -5.651], [-6.004, 10.006, -4.245], [-2.001, 6.004, -4.245], [-6.004, 6.004, -4.245], [2.001, 2.001, -4.245], [-2.001, 2.001, -4.245], [-10.006, 8.005, -2.83], [-2.001, 8.005, -2.83], [-6.004, 8.005, -2.83], [2.001, 4.002, -2.83], [-2.001, 4.002, -2.83], [-4.002, 8.005, -1.415], [0.0, 4.002, -1.415], [-4.002, 4.002, -1.415], [-8.005, 8.005, -1.415], [4.002, 4.002, -1.415], [-8.005, 6.004, 0.0], [0.0, 6.004, 0.0], [-4.002, 6.004, 0.0], [-8.005, 10.006, 0.0], [0.0, 2.001, 0.0], [-2.001, 6.004, 1.415], [2.001, 2.001, 1.415], [-2.001, 2.001, 1.415], [-6.004, 6.004, 1.415], [-6.004, 10.006, 1.415], [-2.001, 8.005, 2.83], [2.001, 4.002, 2.83], [-2.001, 4.002, 2.83], [-6.004, 8.005, 2.83], [-10.006, 8.005, 2.83], [0.0, 4.002, 4.245], [-8.005, 8.005, 4.245], [4.002, 4.002, 4.245], [-4.002, 4.002, 4.245], [-4.002, 8.005, 4.245], [0.004, 6.004, 5.65], [-8.002, 10.009, 5.656], [0.009, 1.997, 5.658], [-4.005, 6.008, 5.657], [-8.004, 6.001, 5.656], [-1.998, 6.031, 7.052], [-1.996, 1.975, 7.055], [-6.002, 10.006, 7.073], [-6.007, 6.017, 7.076], [-9.996, 9.994, 7.08], [-1.99, 4.004, 8.421], [-6.024, 8.013, 8.485], [-9.974, 7.997, 8.487], [2.019, 3.996, 8.501], [-6.005, 4.012, 8.496], [-0.036, 3.985, 9.843], [-3.946, 4.024, 9.833], [-7.945, 11.929, 9.901], [-4.044, 8.089, 9.895], [-7.999, 8.004, 9.972], [0.022, 6.01, 11.24], [0.034, 1.996, 11.279], [-4.006, 6.015, 11.259], [-7.825, 10.006, 11.37], [-8.161, 6.003, 11.374], [2.144, 2.646, 12.891], [-6.108, 5.339, 12.863], [-1.99, 6.659, 12.932], [2.027, 5.34, 12.954], [-8.298, 9.305, 15.144], [-7.63, 6.66, 15.117], [-2.281, 5.295, 15.164], [-5.644, 8.672, 15.146], [-1.64, 2.662, 15.208], [3.066, 3.965, 15.167], [-4.288, 3.345, 15.165], [-10.283, 7.287, 15.17], [-2.987, 8.001, 15.148], [0.351, 4.629, 15.168], [-4.927, 6.042, 15.162], [1.025, 1.933, 15.224], [-6.748, 9.719, 17.52], [-4.077, 9.076, 17.479], [-8.753, 7.732, 17.495], [-6.097, 7.061, 17.487], [-3.408, 6.41, 17.507], [-0.758, 5.736, 17.463], [1.921, 5.052, 17.493], [-5.424, 4.404, 17.472], [-2.768, 3.735, 17.534], [-0.088, 3.065, 17.527], [-9.408, 10.384, 17.488], [-11.424, 8.377, 17.527], [-7.183, 8.163, 19.858], [-4.498, 7.5, 19.831], [-9.181, 6.162, 19.809], [-6.51, 5.509, 19.856], [-3.838, 4.838, 19.849], [-1.168, 4.2, 19.841], [1.484, 3.512, 19.867], [-1.831, 6.85, 19.837], [-3.172, 2.169, 19.827], [-0.506, 1.492, 19.834], [-9.861, 8.855, 19.837], [-7.861, 10.826, 19.835]]}}, {"contact_face": "(110)", "contact_strains_percent": [0.2, -5.5], "area_angstrom2": 64.1, "formula": "Al49Be32Te36", "electron_barrier_eV": 1.51, "hole_barrier_eV": 0.9, "interface_energy_J_per_m2": 0.72, "rough_electron_barriers_at_the_semiconductors_upper_and_lower_faces_from_the_field_in_its_middle_eV": [1.44, 1.58], "k_mesh": [4, 4, 1], "largest_force_eV_per_angstrom": 0.036, "relaxation_settled": true, "thickest_mixed_layer_angstrom": 0.0, "contact_atoms": 49, "contact_atoms_over_3.6_angstrom_from_the_semiconductors": 38, "structure_from_the_learned_potential": {"lattice_angstrom": [[8.005, 0.0, 0.0], [0.0, 8.005, 0.0], [-2.01, 2.679, 37.915]], "species": ["Al", "Al", "Al", "Al", "Al", "Al", "Al", "Al", "Al", "Al", "Al", "Al", "Al", "Al", "Al", "Te", "Te", "Te", "Te", "Be", "Be", "Be", "Be", "Te", "Te", "Te", "Te", "Be", "Be", "Be", "Be", "Te", "Te", "Te", "Te", "Be", "Be", "Be", "Be", "Te", "Te", "Te", "Te", "Be", "Be", "Be", "Be", "Te", "Te", "Te", "Te", "Be", "Be", "Be", "Be", "Te", "Te", "Te", "Te", "Be", "Be", "Be", "Be", "Te", "Te", "Te", "Te", "Be", "Be", "Be", "Be", "Te", "Te", "Te", "Te", "Be", "Be", "Be", "Be", "Te", "Te", "Te", "Te", "Al", "Al", "Al", "Al", "Al", "Al", "Al", "Al", "Al", "Al", "Al", "Al", "Al", "Al", "Al", "Al", "Al", "Al", "Al", "Al", "Al", "Al", "Al", "Al", "Al", "Al", "Al", "Al", "Al", "Al", "Al", "Al", "Al", "Al"], "cartesian_positions_angstrom": [[8.009, 0.002, -15.995], [0.008, 2.673, -15.933], [0.007, 5.337, -15.922], [4.007, 0.003, -15.935], [4.008, 5.348, -15.937], [4.009, 2.664, -15.941], [5.934, 4.008, -14.536], [2.088, 4.006, -14.533], [2.006, 1.333, -14.55], [2.008, 6.678, -14.547], [6.007, 6.68, -14.547], [6.01, 1.336, -14.549], [8.014, 0.0, -13.121], [4.012, 0.011, -13.022], [0.008, 3.996, -12.995], [4.005, 5.866, -11.428], [4.005, 2.154, -11.421], [8.009, 6.036, -11.233], [0.005, 1.965, -11.228], [2.098, 6.026, -9.916], [5.913, 6.027, -9.916], [2.098, 1.982, -9.911], [5.913, 1.984, -9.912], [2.019, 4.004, -8.507], [5.993, 4.005, -8.507], [2.026, 8.004, -8.488], [5.984, 8.006, -8.489], [8.008, 4.004, -7.086], [8.007, 0.002, -7.086], [4.005, 4.004, -7.063], [4.004, 0.001, -7.054], [4.004, 6.002, -5.656], [4.004, 2.002, -5.656], [0.001, 6.004, -5.674], [0.001, 2.002, -5.674], [6.004, 2.001, -4.245], [6.004, 6.004, -4.245], [2.001, 2.001, -4.245], [2.001, 6.004, -4.245], [6.004, 4.002, -2.83], [6.004, 8.005, -2.83], [2.001, 4.002, -2.83], [2.001, 8.005, -2.83], [0.0, 0.0, -1.415], [0.0, 4.002, -1.415], [4.002, 0.0, -1.415], [4.002, 4.002, -1.415], [0.0, 2.001, 0.0], [0.0, 6.004, 0.0], [4.002, 2.001, 0.0], [4.002, 6.004, 0.0], [2.001, 6.004, 1.415], [2.001, 2.001, 1.415], [6.004, 6.004, 1.415], [6.004, 2.001, 1.415], [2.001, 8.005, 2.83], [2.001, 4.002, 2.83], [6.004, 8.005, 2.83], [6.004, 4.002, 2.83], [4.002, 4.002, 4.245], [4.002, 0.0, 4.245], [8.005, 4.002, 4.245], [8.005, 0.0, 4.245], [4.0, 6.009, 5.665], [4.002, 1.993, 5.666], [0.001, 6.009, 5.665], [-0.002, 1.993, 5.666], [1.999, 6.014, 7.073], [6.002, 1.988, 7.073], [1.999, 1.989, 7.072], [6.002, 6.015, 7.07], [6.001, 4.002, 8.465], [1.998, 4.0, 8.467], [2.0, 8.003, 8.53], [6.002, -0.004, 8.529], [3.999, 4.001, 9.864], [8.0, 4.001, 9.865], [4.0, -0.004, 9.958], [-0.003, 8.002, 9.958], [3.999, 2.032, 11.327], [8.002, 2.032, 11.327], [3.999, 5.964, 11.329], [-0.006, 5.965, 11.329], [1.999, 2.634, 13.206], [5.997, 5.358, 13.214], [6.001, 2.635, 13.206], [1.994, 5.36, 13.212], [-0.003, 3.998, 14.727], [3.994, 3.998, 14.727], [-0.003, 6.7, 14.727], [3.994, 6.7, 14.727], [-0.005, 1.305, 14.728], [3.991, 1.305, 14.729], [1.995, 2.664, 16.143], [5.998, 5.349, 16.127], [1.996, 5.349, 16.135], [5.997, 2.664, 16.131], [1.994, 0.004, 16.219], [5.997, 0.005, 16.213], [-0.01, 6.669, 17.604], [4.0, 6.669, 17.603], [-0.007, 1.349, 17.604], [3.998, 1.349, 17.604], [-0.008, 4.012, 17.609], [3.999, 4.013, 17.609], [5.998, 0.007, 19.064], [1.996, 0.005, 19.057], [5.998, 2.68, 19.052], [1.996, 2.68, 19.067], [5.999, 5.348, 19.063], [1.996, 5.351, 19.054], [3.996, 1.345, 20.488], [-0.001, 1.345, 20.488], [3.995, 4.012, 20.49], [-0.001, 4.012, 20.49], [4.002, 6.684, 20.516], [-0.008, 6.684, 20.518]]}, "structure_relaxed_in_r2scan": {"lattice_angstrom": [[8.005, 0.0, 0.0], [0.0, 8.005, 0.0], [-2.013, 2.654, 37.939]], "species": ["Al", "Al", "Al", "Al", "Al", "Al", "Al", "Al", "Al", "Al", "Al", "Al", "Al", "Al", "Al", "Te", "Te", "Te", "Te", "Be", "Be", "Be", "Be", "Te", "Te", "Te", "Te", "Be", "Be", "Be", "Be", "Te", "Te", "Te", "Te", "Be", "Be", "Be", "Be", "Te", "Te", "Te", "Te", "Be", "Be", "Be", "Be", "Te", "Te", "Te", "Te", "Be", "Be", "Be", "Be", "Te", "Te", "Te", "Te", "Be", "Be", "Be", "Be", "Te", "Te", "Te", "Te", "Be", "Be", "Be", "Be", "Te", "Te", "Te", "Te", "Be", "Be", "Be", "Be", "Te", "Te", "Te", "Te", "Al", "Al", "Al", "Al", "Al", "Al", "Al", "Al", "Al", "Al", "Al", "Al", "Al", "Al", "Al", "Al", "Al", "Al", "Al", "Al", "Al", "Al", "Al", "Al", "Al", "Al", "Al", "Al", "Al", "Al", "Al", "Al", "Al", "Al"], "cartesian_positions_angstrom": [[8.01, -0.0, -15.994], [0.005, 2.664, -15.949], [0.005, 5.344, -15.925], [4.008, 0.007, -15.954], [4.007, 5.358, -15.937], [4.008, 2.672, -15.962], [5.916, 4.008, -14.561], [2.1, 4.007, -14.56], [2.019, 1.341, -14.542], [2.016, 6.685, -14.528], [5.998, 6.685, -14.528], [5.996, 1.342, -14.542], [8.01, -0.024, -13.128], [4.007, 0.009, -13.001], [0.005, 3.992, -13.03], [4.005, 5.858, -11.417], [4.005, 2.15, -11.406], [8.007, 6.008, -11.244], [0.003, 1.973, -11.256], [2.096, 6.018, -9.912], [5.913, 6.018, -9.912], [2.093, 1.986, -9.91], [5.917, 1.987, -9.91], [2.017, 4.002, -8.501], [5.991, 4.002, -8.501], [2.019, 8.004, -8.49], [5.989, 8.004, -8.49], [8.006, 4.003, -7.092], [8.006, 0.0, -7.089], [4.004, 4.001, -7.072], [4.004, 0.001, -7.063], [4.003, 6.001, -5.656], [4.003, 2.004, -5.655], [0.0, 6.003, -5.668], [0.0, 2.003, -5.668], [6.004, 2.001, -4.245], [6.004, 6.004, -4.245], [2.001, 2.001, -4.245], [2.001, 6.004, -4.245], [6.004, 4.002, -2.83], [6.004, 8.005, -2.83], [2.001, 4.002, -2.83], [2.001, 8.005, -2.83], [0.0, 0.0, -1.415], [0.0, 4.002, -1.415], [4.002, 0.0, -1.415], [4.002, 4.002, -1.415], [0.0, 2.001, 0.0], [0.0, 6.004, 0.0], [4.002, 2.001, 0.0], [4.002, 6.004, 0.0], [2.001, 6.004, 1.415], [2.001, 2.001, 1.415], [6.004, 6.004, 1.415], [6.004, 2.001, 1.415], [2.001, 8.005, 2.83], [2.001, 4.002, 2.83], [6.004, 8.005, 2.83], [6.004, 4.002, 2.83], [4.002, 4.002, 4.245], [4.002, 0.0, 4.245], [8.005, 4.002, 4.245], [8.005, 0.0, 4.245], [4.001, 6.011, 5.659], [4.0, 1.995, 5.658], [-0.002, 6.011, 5.659], [-0.001, 1.995, 5.658], [1.999, 6.014, 7.072], [6.002, 1.993, 7.067], [1.999, 1.994, 7.071], [6.002, 6.014, 7.07], [6.0, 4.002, 8.451], [1.998, 4.003, 8.46], [1.998, 8.007, 8.516], [6.0, 0.004, 8.512], [4.004, 4.006, 9.846], [7.996, 4.005, 9.846], [4.001, 0.008, 9.933], [-0.006, 8.013, 9.933], [4.003, 2.048, 11.314], [7.994, 2.048, 11.314], [4.003, 5.97, 11.301], [-0.01, 5.97, 11.301], [1.995, 2.653, 13.206], [5.997, 5.396, 13.223], [5.998, 2.636, 13.234], [1.995, 5.407, 13.195], [0.006, 4.001, 14.709], [3.983, 4.002, 14.709], [0.014, 6.696, 14.779], [3.973, 6.697, 14.779], [0.01, 1.311, 14.768], [3.978, 1.312, 14.768], [1.994, 2.684, 16.187], [5.996, 5.333, 16.168], [1.994, 5.337, 16.189], [5.996, 2.682, 16.165], [1.994, 0.002, 16.244], [5.996, -0.016, 16.212], [-0.013, 6.664, 17.615], [4.001, 6.664, 17.614], [-0.004, 1.348, 17.614], [3.991, 1.348, 17.614], [-0.011, 4.002, 17.627], [3.999, 4.002, 17.627], [5.996, -0.012, 19.106], [1.994, -0.008, 19.073], [5.996, 2.679, 19.074], [1.994, 2.679, 19.101], [5.996, 5.336, 19.067], [1.994, 5.339, 19.03], [3.995, 1.339, 20.52], [-0.007, 1.339, 20.52], [3.998, 4.006, 20.499], [-0.009, 4.006, 20.499], [3.986, 6.669, 20.532], [0.003, 6.669, 20.532]]}}], "notes_on_the_results": {"notes": ["in cells 1, 2, 3 and 4 the two interfaces together are rich in the semiconductor's anions, as the search could choose among a face's endings and add atoms; a real contact with fewer to draw on could have another barrier", "the chemical potentials given are in the middle of the range that the two crystals allow; the search could add or remove atoms at those, as if from a reservoir, and the interface energy includes what that gained; had the two crystals been their only source, with pure elements left over, the same cells would give about 0.9 J/m², or less if those elements reacted in turn"]}, "run_times": ["structure search with the learned potential PET-MAD, 6 runs (116 to 149 atoms): 423 to 818 s each on 16 vCPUs (AMD EPYC).", "r²SCAN relaxation in our DFT code, 4 runs (116 to 149 atoms): 60 to 427 s each on 16 vCPUs (AMD EPYC, Intel Xeon).", "r²SCAN single point in our DFT code (116 atoms): 196 s on 16 vCPUs (AMD EPYC).", "r²SCAN single point in our DFT code, 3 runs (117 to 149 atoms): 94 to 219 s each on 16 vCPUs (AMD EPYC, Intel Xeon)."]}